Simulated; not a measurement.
{"formula": "PtAu2Sn2Sb2", "space_group": "C2/m", "property": "Mössbauer parameters", "of": {"nucleus": "121Sb"}, "method": {"name": "r²SCAN", "program": "dft", "known_error": "In our tests its isomer shifts missed 16 measured ones by 0.5 mm/s on average, and its quadrupole couplings missed 83 measured ones of various elements, three of them Sb's, by 10% in the median."}, "notes": ["The parameters are for atoms at rest. Velocities are for the γ ray of 37.13 keV. The coupling is eQVzz, for the ground level's tabulated quadrupole moment Q of −543 mb (Stone, IAEA, INDC(NDS)-0833, 2021).", "The isomer shift is against InSb, from the density at the nucleus by a straight line that is fitted to the measured shifts of 16 sites. In our tests that line put InSb itself at +0.47 mm/s, and not at zero. How well it ranks similar crystals hasn't been tested.", "Spin–orbit coupling is left out, which can move the gradients at and beside Pt, Au, Sn and Sb. In our tests it moved some heavy elements' by next to nothing, and Bi's in Bi₂Se₃ by over half."], "values": {"sites": {"Sb": {"isomer_shift_mm_per_s": -1.17, "quadrupole_coupling_mm_per_s": -3.46, "Vzz_1e21_V_per_m2": 7.9, "asymmetry": 0.2, "Vzz_axis": "towards a neighbouring Au"}}}, "structure": {"cell": {"a": 12.838, "b": 4.296, "c": 7.016, "beta": 122.46}, "sites": [["Pt", "2a", 0, 0, 0], ["Au", "4i", 0.2702, 0, 0.285], ["Sn", "4i", 0.373, 0, 0.0255], ["Sb", "4i", 0.1028, 0, 0.4525]], "relaxed_in": "r²SCAN", "starting_structure": "a calculated one from the Alexandria database"}, "ground_state": {"method": "r²SCAN", "program": "dft", "energy_above_hull_meV_per_atom": 77, "magnetic_order": "none"}, "notes_on_the_results": {"notes": ["By Löwdin's projections, Sb's valence shell holds 1.77 s and 3.38 p electrons, of which the p orbital along the axis of Vzz holds 1.07 electrons, and the two across it 1.15 each on average. These counts move charge from anions to cations, so they compare only between sites with like neighbours, and to about 0.03 electron. In our tests an imbalance of under 0.2 electron followed the gradient poorly. In a few test crystals an s electron was worth about −19 mm/s of shift, and a p electron +1."]}, "run_times": {"this_property": ["r²SCAN single point with electric field gradients, 2 runs (7 atoms): 13 s (1,215 k-points) and 27 s (2,400 k-points) on 16 vCPUs (AMD EPYC).", "r²SCAN single point (7 atoms, 576 k-points): 12 s on 16 vCPUs (AMD EPYC).", "Together these used 14 vCPU-minutes."]}}